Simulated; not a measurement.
{"formula": "CaMg2SnCl8", "space_group": "P2/m", "property": "Mössbauer parameters", "of": {"nucleus": "119Sn"}, "method": {"name": "r²SCAN+rVV10", "program": "dft", "known_error": "In our tests its isomer shifts missed 27 measured ones by 0.12 mm/s on average, and its splittings were typically a quarter off, and too large for tin(II)."}, "notes": ["The parameters are for atoms at rest. Velocities are for the γ ray of 23.87 keV. The splitting has the sign of eQVzz, for the excited level's tabulated quadrupole moment Q of −132 mb (Stone, IAEA, INDC(NDS)-0833, 2021).", "The isomer shift is against CaSnO₃ or SnO₂, from the density at the nucleus by a straight line that is fitted to the measured shifts of 27 sites. How well it ranks similar crystals hasn't been tested.", "Spin–orbit coupling is left out, which can move the gradients at and beside Sn. In our tests it moved some heavy elements' by next to nothing, and Bi's in Bi₂Se₃ by over half.", "The remaining notes are on the crystal's structure and ground state.", "The gap of a halide in r²SCAN+rVV10 is typically 25 to 35% too narrow, by our tests."], "structure": {"cell": {"a": 6.029, "b": 7.796, "c": 6.343, "beta": 90.34}, "sites": [["Ca", "1a", 0, 0, 0], ["Mg", "2l", 0.5, 0.2468, 0.5], ["Sn", "1b", 0, 0.5, 0], ["Cl", "2m", 0.2741, 0, 0.6515], ["Cl", "2n", 0.2786, 0.5, 0.6413], ["Cl", "4o", 0.2624, 0.2411, 0.1768]], "relaxed_in": "r²SCAN+rVV10", "starting_structure": "a calculated one from the Alexandria database"}, "values": {"sites": {"Sn": {"isomer_shift_mm_per_s": 4.43, "quadrupole_splitting_mm_per_s": -0.13, "Vzz_1e21_V_per_m2": 1.54, "asymmetry": 0.15, "Vzz_axis": "towards a neighbouring Cl"}}}, "ground_state": {"method": "r²SCAN+rVV10", "program": "dft", "energy_above_hull_meV_per_atom": 55, "magnetic_order": "none"}, "notes_on_the_results": {"notes": ["By Löwdin's projections, Sn's valence shell holds 1.96 s and 1.30 p electrons, of which the p orbital along the axis of Vzz holds 0.43 electrons, and the two across it 0.44 each on average. These counts move charge from anions to cations, so they compare only between sites with like neighbours, and to about 0.03 electron. In our tests an imbalance of under 0.2 electron followed the gradient poorly. In a few test crystals an s electron was worth about +3.6 mm/s of shift, and a p electron −0.4."]}, "run_times": {"this_property": ["r²SCAN+rVV10 single point with electric field gradients (12 atoms, 120 k-points): 11 s on 16 vCPUs (Intel Xeon).", "r²SCAN+rVV10 single point (12 atoms, 120 k-points): 10 s on 16 vCPUs (Intel Xeon).", "Together these used 5.6 vCPU-minutes."]}}